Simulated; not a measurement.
{"formula": "Mg12AuIn3", "space_group": "P4/mmm", "property": "Bader charges", "method": {"name": "r²SCAN, with Bader's analysis of the density", "program": "our DFT code", "known_error": "In our tests on over 100 crystals, our DFT code's and VASP's mean charges of an element differed by 0.01 e in the median, and by about 0.3 e at most, in perchlorates, where our DFT code's match a calculation with all the electrons."}, "notes": ["Sites are numbered by element in the order of the structure's list, and are given only where an element's atoms differ by 0.05 e or more.", "A Bader charge is not an oxidation state: in a salt it's usually smaller, and in an alloy it also counts how the atoms share the space.", "Our own script averages the atoms' charges, and gives any maximum of the density on a bond between two like atoms of a non-metal or metalloid to those atoms.", "Electrons between the atoms, as in an electride, count as an atom's unless the density has a maximum there.", "The values leave out spin–orbit coupling."], "values": {"mean_charges_e": {"Mg": 1.17, "Au": -4.15, "In": -3.3}, "charges_of_unlike_sites_e": {"Mg1": 0.84, "Mg2": 1.2, "Mg3": 1.17, "Mg4": 1.3, "Mg5": 1.12, "In1": -3.44, "In2": -3.24}, "mean_basin_volumes_Å3": {"Mg": 10.3, "Au": 54.2, "In": 54.6}}, "structure": {"cell": {"a": 4.415, "c": 17.516}, "sites": [["Mg", "1a", 0, 0, 0], ["Mg", "1b", 0, 0, 0.5], ["Mg", "2g", 0, 0, 0.242], ["Mg", "4i", 0, 0.5, 0.1135], ["Mg", "4i", 0, 0.5, 0.3713], ["Au", "1c", 0.5, 0.5, 0], ["In", "1d", 0.5, 0.5, 0.5], ["In", "2h", 0.5, 0.5, 0.2428]], "relaxed_in": "r²SCAN", "starting_structure": "a calculated one from the Alexandria database"}, "ground_state": {"method": "r²SCAN", "program": "our DFT code", "energy_above_hull_meV_per_atom": 28, "magnetic_order": "none"}, "run_times": {"this_property": ["Our DFT code, r²SCAN single point with Bader charges (16 atoms, 676 k-points): 16 s on 16 vCPUs (AMD EPYC)."]}}